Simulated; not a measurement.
{"formula": "LaBiTe", "space_group": "P4/nmm", "property": "relaxed structure and formation energy", "method": {"name": "r²SCAN+rVV10", "program": "dft"}, "notes": ["A learned potential took the relaxation's first steps, and DFT finished it. No distortion of lower symmetry was looked for, except any that an order of spins or orbitals brings, so the crystal may be unstable against one.", "The hull is built from a list of measured and predicted phases of these elements, in the same method. Most of those were relaxed by a learned potential and then loosely by DFT, which in a few left the potential's cell as it was.", "Without spin–orbit coupling, which lowers free atoms of Tl, Pb, Bi and Po, the cohesive energy is too high.", "The states at the Fermi level are averaged over about 0.1 eV.", "The formation energy is relative to double hcp La, rhombohedral Bi and trigonal Te.", "Our list of phases has no other structure of this formula, so none was compared."], "values": {"formation_energy_eV_per_atom": -1.432, "energy_above_hull_meV_per_atom": 0, "cohesive_energy_eV_per_atom": 4.53, "band_gap_eV": 0.0, "states_at_fermi_level_per_eV_per_atom": 0.14, "unenhanced_sommerfeld_coefficient_mJ_per_K2_per_mol_of_atoms": 0.33, "density_g_per_cm3": 8.09, "volume_Å3_per_atom": 32.53, "magnetic_order": "none", "formation_energy_with_spin_orbit_eV_per_atom": -1.432, "band_gap_with_spin_orbit_eV": 0.0, "states_at_fermi_level_with_spin_orbit_per_eV_per_atom": null, "dimensions_of_bonding": 3, "is_polar": false, "nearest_neighbours_Å": {"Bi–Bi": 3.17, "La–Te": 3.28}, "neighbours": {"La": "5 Te (4 at 3.28 and 1 at 3.33 Å) and 4 Bi at 3.57 Å", "Bi": "4 Bi at 3.17 Å and 4 La at 3.57 Å", "Te": "5 La (4 at 3.28 and 1 at 3.33 Å) [TeLa₅ square pyramid]"}, "lowest_mixture_of_other_formulas": [{"formula": "La2Te3", "space_group": "Pnma", "share_of_atoms": 0.556, "formation_energy_eV_per_atom": -1.885, "structure_is_by_analogy": true}, {"formula": "LaBi2", "space_group": "C2/m", "share_of_atoms": 0.333, "formation_energy_eV_per_atom": -0.887, "structure_is_from": "our own calculations"}, {"formula": "Bi", "share_of_atoms": 0.111}], "energy_above_that_mixture_meV_per_atom": -89}, "structure": {"origin_choice": 2, "cell": {"a": 4.483, "c": 9.711}, "sites": [["La", "2c", 0.25, 0.25, 0.2861], ["Bi", "2a", 0.75, 0.25, 0], ["Te", "2c", 0.25, 0.25, 0.6287]], "relaxed_in": "r²SCAN+rVV10", "before_relaxation": {"source": "a calculated one from the Open Quantum Materials Database", "space_group": "P4/nmm", "origin_choice": 2, "cell": {"a": 4.517, "c": 9.665}, "sites": [["La", "2c", 0.25, 0.25, 0.2868], ["Bi", "2a", 0.75, 0.25, 0], ["Te", "2c", 0.25, 0.25, 0.631]]}}, "notes_on_the_results": {"notes": ["The values with spin–orbit coupling rest on a further run, with no atom moved. All the others leave it out. Its states at the Fermi level have no value with spin–orbit coupling, since the further runs, on their own k-points, don't agree well enough with the ground state.", "Through its 5 Te, La shares edges with 8 La, and corners with 4 La (La–Te–La 151°). That count leaves out Bi.", "The relaxed crystal is itself among the listed phases, one built by analogy with a form of LaSbTe.", "No lower state came from starting with parallel spins.", "It has no gap, as the valence and conduction bands overlap, by at least 0.26 eV.", "With spin–orbit coupling it has no gap, as the valence and conduction bands overlap by at least 0.06 eV. Without it there is none, as they overlap by at least 0.26 eV. The two overlaps come from different k-points, so a change in them needn't all be the coupling's."], "on_the_method": {"known_error": "On compounds with a large volume per atom in our tests, it missed measured formation enthalpies by 0.06 eV per atom and volumes by 1.7% on average. Its competing phases and elements may have used any of our builds. Put on one zero, their energies agreed within 0.13 meV per atom in nine of ten, but about one magnetic run in fifty ended in another state."}}, "run_times": {"relaxation_and_ground_state": ["The learned potential PET-MAD, first guess at the structure, which DFT may not use (6 atoms): 13 s on 4 vCPUs (AMD EPYC).", "r²SCAN+rVV10 single point, 5 runs (6 atoms): from 8 s (192 k-points, light settings) to 12 s (192 k-points, spin-polarised, light settings) on 4 vCPUs (AMD EPYC), summing to 50 s.", "r²SCAN+rVV10 relaxation (6 atoms, 192 k-points, 5 steps): 19 s on 4 vCPUs (AMD EPYC).", "r²SCAN+rVV10 relaxation (6 atoms, 486 k-points, 5 steps): 10 s on 16 vCPUs (AMD EPYC).", "r²SCAN+rVV10 single point with band energies, 2 runs (6 atoms, 216 k-points): 8 s (bands at 128 k-points) and 12 s (bands at 381 k-points) on 16 vCPUs (AMD EPYC).", "r²SCAN+rVV10 single point with band energies, 2 runs (6 atoms, 216 k-points): 9 s (bands at 37 k-points) and 13 s (bands at 41 k-points) on 4 vCPUs (AMD EPYC).", "r²SCAN+rVV10 single point with density of states (6 atoms, 147 k-points, 1,176-point k-mesh for the density of states): 20 s on 4 vCPUs (AMD EPYC).", "r²SCAN+rVV10+SOC single point with density of states (6 atoms, 147 k-points, 1,176-point k-mesh for the density of states): 76 s on 16 vCPUs (AMD EPYC).", "r²SCAN+rVV10+SOC single point with band energies (6 atoms, 147 k-points, bands at 14 k-points): 9 s on 16 vCPUs (AMD EPYC).", "Together these used 39 vCPU-minutes."]}}